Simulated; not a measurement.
{"title": "Cl₂ breaking the last Si–Si back bond of (*Si)SiF₃, on Si(110), with one F on each top Si atom (after 2 F₂)", "sort": "cleavage of the last back bond", "process": "chemical etching, by neutral molecules or atoms in a vacuum, with no ions, light or solvent", "equation": "(*Si)SiF₃ + Cl₂(g) → *SiCl + SiClF₃(g)", "notation": "A star marks an atom that is bound to the rest of the solid, a dot a dangling bond, and (g) one molecule or atom in the gas.", "surface": "Si(110), with one F on each top Si atom. It was made from the H-ended face, with F in place of each H. The surface had already been through (*Si)(*SiF)₂SiF + F₂(g) → (*Si)(*SiF)SiF₂ + *SiF₂. Then came (*Si)(*SiF)SiF₂ + F₂(g) → (*Si)SiF₃ + *SiF₂. Each earlier step gave the lowest such product that a search found, whatever its barrier.", "molecules": ["Cl₂, chlorine"], "series": [{"series": "A molecule breaks one of a surface atom's bonds (the proton's relay: none; the surface: Si(110), with one F on each top Si atom; the site: 1; the bond: to *Si (a back bond); the atom's end groups: F₃; the atom's bonds to the solid: 1; the earlier steps: 2 × F₂)", "what_changes": "the etchant", "here": "Cl₂"}, {"series": "A molecule breaks one of a surface atom's bonds (the etchant: Cl₂; the proton's relay: none; the atom's end groups: F₃; the atom's bonds to the solid: 1; the earlier steps: 2 × F₂; the kind of bond: one to the solid)", "what_changes": "the surface and its site", "here": "Si(110), with one F on each top Si atom; site 1; (*Si)SiF₃; bond to *Si (a back bond)"}, {"series": "A molecule breaks one of a surface atom's bonds (the etchant: Cl₂; the proton's relay: none; the surface: Si(110), with one F on each top Si atom; the site: 1; the atom's end groups at first: F; the kind of bond: one to the solid; the earlier steps' gas: F₂)", "what_changes": "the number of earlier steps on that atom", "here": "2, (*Si)SiF₃, bond to *Si (a back bond)"}], "method": {"slab": "The slab was cut from the bulk crystal, with 5 atomic layers and an H-capped back. The lowest layer and its H are held. For this record DFT relaxed all but the 24 held atoms of the slab's 88 (Si₆₀H₁₂F₁₆), in a periodic cell of 11.53 by 10.87 Å at 90° (1.25 nm²) that is 22.5 Å high. The cell's sides and the held atoms' places were set beforehand, with our DFT code, another plane-wave PAW code.", "dft": "Plane-wave PAW DFT in VASP 6.6.1, with a cutoff of 500 eV, a 2×2 mesh of k-points shifted from Γ by 0.5 and 0.5 of a step, Gaussian smearing of 0.01 eV and a dipole correction. Each gas is one molecule in a box, at the same cutoff. The PAW datasets are VASP's Cl_h, F_GW_new, H_GW and Si, whose projectors are applied in real space on slabs. Structures were converged on r²SCAN+rVV10's own forces, to 0.03 eV/Å unless a doubt says otherwise, by our optimiser, in which a learned potential only chooses the next point. Each energy is then a single point from a fresh start, with its total moment held at a whole number. Where a closed shell on a slab had orbitals that polarise easily, or a narrow gap, a start with opposed moments was tried too, and a triplet if that won, if the gap was narrow or, in r²SCAN+rVV10, if one atom had filled and empty levels close together. A molecule with a small gap was tried at other total moments. Other methods began from r²SCAN+rVV10's moments, and on a slab kept an open shell's total. The lowest state is given, and that search can miss a lower one. The values in HSE06-D3(BJ), rev-vdW-DF2 and RPBE are such single points on r²SCAN+rVV10's structures, and not those methods' own minima or saddles. RPBE has no dispersion term, so can put a state that dispersion binds, as it does a large adsorbed molecule, far too high. Short launches in RPBE start each run, seed its spins, and print the charges of r²SCAN+rVV10's orbitals, which they then hold still. Their energies and forces, of which VASP can warn, aren't used. HSE06's exact exchange is on VASP's coarser grid (PRECFOCK = Fast), which by an estimate puts about 1% of such cases off by 0.02 to 0.05 eV, or over 10% of a small value.", "search": "Paths were searched with the potential PET-MAD (PET-MAD-S 1.6, learned from r²SCAN without spin), with D3(BJ) added. From 1 choice of reacting atoms it relaxed 80 poses with the bonds half made, tried to climb from 6 of them to saddles, and drove the bonds from 26 other starts, and found 0 paths. A path, or another reaction altogether, may exist. Beside those counts, a second search from 27 new starts, with another learned potential, offered DFT no further path. Paths that begin after some other reaction were refused. That was so for 2 of the first search's tries, so another reaction may come first. The lowest product was also sought by a second search, from new starts. A further try sought open lines along which to lead the etchant to the bond, but none looked promising in PET-MAD, so DFT followed none.", "zero_point_terms": "They are harmonic, from the vibrations of 10 atoms at and around the reacting bonds, with all the others held. DFT's are from central differences of 0.03 Å, which soften the turning of an X–H, so that a free H₂'s or HF's reads up to about 200i cm⁻¹. "}, "known_errors": ["Where 17 saddles from the same search were set against experiments, mostly for small molecules on silicon and metals, r²SCAN+rVV10's energy from the gas was off by 0.38 eV on average (70% of their mean size), and too low in 16. Against seven measured activation energies of eliminations from silanes, halodisilanes and germanes in the gas, r²SCAN+rVV10 with zero-point terms was off by 0.18 eV on average (8%), and missed our mark on the changes between like reactions (0.28 eV off, or about 100% of their mean size). On those molecules ωB97M-V (7%) and CCSD(T) (5%) met our marks. The highest step of one atom's removal didn't predict the measured activation energies of eight whole etches of Si and SiO₂, and missed our mark. Three of those, all by halogens or their atoms, had a stage for which no path to a stable product was found, and the other five were off by 0.8 eV on average (about 80%). These checks, and any counts of repeated searches, are from calculations in our DFT code, another code. The quickest 26 of 28 steps that were searched afresh in both codes had the same sort of outcome, though in one a search found only a part of the path. Their r²SCAN+rVV10 barriers and other energies differed by a mean 0.018 eV (under 2%), and by at most 0.05 eV but for two reaction energies (0.13 and 0.28 eV), whose searches probably found different products. The other 2 weren't compared.", "In a random 44 steps with a whole barrier, a harder search from another seed moved that by a mean 0.04 eV (3%), and lowered no highest saddle by over 0.05 eV, but in two it found only a barrier 0.3 or 0.5 eV (5 or 48%) higher. Of eight with a partial or stray path, it lowered one by 1.05 eV (75% of those barriers' mean). Of 11 with no barrier, it gave a saddle in one. ", "Energies are electronic ones, extrapolated to no smearing, with no zero-point, thermal or entropy terms and no spin–orbit coupling. They hold for this slab and coverage, and the slab's size wasn't varied for this case.", "A surface that earlier steps prepared may not be in its lowest form. ", "The earlier steps leave the group in a pit, where its neighbours' new atoms can press on it, and its leaving relieves that strain. "], "doubts": ["In this step both of the molecule's halves form new bonds. A step in which one atom is taken and the rest escapes as a radical wasn't searched, and may be easier."], "reacting_bonds": {"mechanism_searched": "The reacting Si atom gains Cl, and the Si atom from which it parts gains Cl.", "where_the_product's_search_began": "directly", "bonds_to_form": ["Si49–Cl89", "Si46–Cl90"], "bonds_to_break": ["Cl89–Cl90", "Si49–Si46"]}, "outcome": "No path for this step was found, so the barrier is unknown. The search ended thus: “The search with the potential found no path.” The product is the lowest that a separate search with the potential found, relaxed by DFT.", "values": [{"quantity": "barrier", "definition": "No path was found.", "eV": null}, {"quantity": "reaction energy", "definition": "The energy of the products apart less that of the reactants apart. It's negative where the step releases energy.", "eV": {"r²SCAN+rVV10": -4.29, "HSE06-D3(BJ)": -4.28, "rev-vdW-DF2": -4.1, "RPBE": -4.79}, "agreement": "The slab's 3 methods with dispersion agree on the sign, and span 0.19 eV, or 4% of r²SCAN+rVV10's value. RPBE, without dispersion, has the same sign as r²SCAN+rVV10.", "zero_point_term_to_add_eV": {"r²SCAN+rVV10": 0.02}}], "states": {"about": "All of these are r²SCAN+rVV10's, unless a key names another method. An atom's number is its place in the cell, and a bonded neighbour is any atom within about 1.3 times the sum of the covalent radii, which at a saddle can be a mere contact. A slab's gap and edges are those of the whole thin slab at its k-points, surface states and underside included, so they aren't the material's own. Those points omit Γ, so they can overstate even the slab's gap, and serve only to compare states. Where a molecule has no bound empty level, its LUMO is a state of its box. The dipole is the whole cell's, and is positive where its positive end is on top. Bader's charges are left out where their basins were doubtful, and on a slab with covalent bonds between like atoms, where their signs can mislead. Hirshfeld's are on another scale, and are usually several times smaller. ", "in_order": [{"state": "the surface before the step", "is": "a minimum", "lengths_Å": {"Si49–Si46": 2.35}, "bonded_neighbours_Å": {"Si46": "Si39 2.34, Si37 2.35, Si49 2.35, Si28 2.41", "Si49": "F87 1.58, F85 1.58, F73 1.59, Si46 2.35"}, "hirshfeld_charges_e": {"Si46": 0.0, "Si49": 0.46}, "gap_eV": {"r²SCAN+rVV10": 2.02, "HSE06-D3(BJ)": 2.46}, "band_edges_from_the_vacuum_eV": {"r²SCAN+rVV10": {"highest_filled": -7.05, "lowest_empty": -5.03}, "HSE06-D3(BJ)": {"highest_filled": -7.42, "lowest_empty": -4.96}}, "dipole_e_Å": -1.24}, {"state": "the arriving gas", "is": "a molecule of Cl₂", "lengths_Å": {"Cl89–Cl90": 1.99}, "bonded_neighbours_Å": {"Cl89": "Cl90 1.99", "Cl90": "Cl89 1.99"}, "hirshfeld_charges_e": {"Cl89": 0.0, "Cl90": 0.0}, "homo_lumo_gap_eV": {"r²SCAN+rVV10": 3.5, "HSE06-D3(BJ)": 4.8}}, {"state": "the surface after the step", "is": "a minimum", "lengths_Å": {"Si46–Cl90": 2.08}, "bonded_neighbours_Å": {"Si46": "Cl90 2.08, Si39 2.33, Si37 2.33, Si28 2.34", "Cl90": "Si46 2.08"}, "hirshfeld_charges_e": {"Si46": 0.09, "Cl90": -0.01}, "gap_eV": {"r²SCAN+rVV10": 2.0, "HSE06-D3(BJ)": 2.45}, "band_edges_from_the_vacuum_eV": {"r²SCAN+rVV10": {"highest_filled": -7.09, "lowest_empty": -5.09}, "HSE06-D3(BJ)": {"highest_filled": -7.46, "lowest_empty": -5.01}}, "dipole_e_Å": -1.27}, {"state": "the leaving gas", "is": "a molecule of SiClF₃", "lengths_Å": {"Si49–Cl89": 2.0}, "bonded_neighbours_Å": {"Si49": "F73 1.57, F87 1.57, F85 1.57, Cl89 2.00", "Cl89": "Si49 2.00"}, "hirshfeld_charges_e": {"Si49": 0.6, "Cl89": -0.06}, "homo_lumo_gap_eV": {"r²SCAN+rVV10": 8.68, "HSE06-D3(BJ)": 9.21}}]}, "structures": {"about": "Positions in Å of the reacting groups and the atoms that hold them, with the vacuum along +z. The minima and saddles are r²SCAN+rVV10's. The slab is periodic in its plane, so two bonded atoms may be printed a cell apart.", "the surface before the step": "Si28 5.77 4.06 11.18; Si37 3.80 1.26 12.99; Si39 7.71 1.22 12.96; Si46 5.78 2.53 13.05; Si49 5.74 2.86 15.38; F73 5.80 1.40 16.00; F85 6.85 3.60 16.23; F87 4.33 3.36 15.88", "the surface after the step": "Si28 5.77 4.09 11.03; Si37 3.83 1.29 12.90; Si39 7.71 1.29 12.90; Si46 5.77 2.58 12.81; Cl90 5.77 3.61 14.61"}, "run_times": ["r²SCAN+rVV10 relaxation in VASP, with the learned potential PET-MAD choosing the steps, 2 runs (84 atoms): 562 to 653 s each on 16 vCPUs (AMD EPYC).", "r²SCAN+rVV10 single point in VASP, after a rough start in RPBE, 17 runs (84 to 90 atoms): 249 to 545 s each on 32 vCPUs (AMD EPYC, Intel Xeon).", "search for the lowest product with the learned potential PET-MAD and D3(BJ), 4 runs (86 to 90 atoms): 164 to 440 s each on 16 vCPUs (AMD EPYC, Intel Xeon).", "r²SCAN+rVV10 relaxation of a molecule in VASP, with the learned potential PET-MAD choosing the steps, 4 runs (2 to 5 atoms): 92 to 207 s each on 8 vCPUs (AMD EPYC, Intel Xeon).", "r²SCAN+rVV10 single point of a molecule in VASP, after a rough start in RPBE, 4 runs (2 to 5 atoms): 95 to 152 s each on 8 vCPUs (AMD EPYC, Intel Xeon).", "r²SCAN+rVV10 relaxation in VASP, with the learned potential PET-MAD choosing the steps, 15 runs (85 to 90 atoms): 340 to 1,467 s each on 32 vCPUs (AMD EPYC).", "relaxations with the learned potential PET-MAD and D3(BJ) (88 atoms): 258 s on 8 vCPUs (AMD EPYC).", "search for the step's paths with the learned potential PET-MAD and D3(BJ), 2 runs (90 atoms): 2,576 to 4,708 s each on 16 vCPUs (AMD EPYC).", "starts for a second search with the learned potential PET-MAD and D3(BJ), 2 runs (90 atoms): 233 to 329 s each on 8 vCPUs (AMD EPYC, Intel Xeon).", "searches for saddles and their ends with a learned potential, and not DFT, 2 runs (90 atoms): 151 to 293 s each on one shared H100.", "first guesses at the step's saddles with the learned potential PET-MAD and D3(BJ) (90 atoms): 477 s on 16 vCPUs (AMD EPYC).", "relaxations with a learned potential, and not DFT (85 atoms): 10 s on one shared H100.", "checks of the proposed structures with the learned potential PET-MAD and D3(BJ) (90 atoms): 27 s on 8 vCPUs (AMD EPYC).", "rev-vdW-DF2 single point of a molecule in VASP, after a rough start in RPBE, 2 runs (2 to 5 atoms): 59 to 137 s each on 8 vCPUs (AMD EPYC, Intel Xeon).", "RPBE single point of a molecule in VASP, after a rough start in RPBE, 2 runs (2 to 5 atoms): 33 to 50 s each on 8 vCPUs (AMD EPYC, Intel Xeon).", "HSE06-D3(BJ) single point of a molecule in VASP, after a rough start in RPBE, 2 runs (2 to 5 atoms): 31 to 53 s each on 8 vCPUs (AMD EPYC).", "rev-vdW-DF2 single point in VASP, after a rough start in RPBE, 5 runs (85 to 90 atoms): 167 to 280 s each on 16 vCPUs (AMD EPYC, Intel Xeon).", "RPBE single point in VASP, after a rough start in RPBE, 5 runs (85 to 90 atoms): 187 to 269 s each on 16 vCPUs (AMD EPYC, Intel Xeon).", "HSE06-D3(BJ) single point in VASP, after a rough start in RPBE, 5 runs (85 to 90 atoms): 1,145 to 5,209 s each on 32 vCPUs (AMD EPYC, Intel Xeon).", "r²SCAN+rVV10 force constants by finite differences in VASP, 5 runs (85 to 90 atoms): 2,032 to 7,564 s each on 32 vCPUs (AMD EPYC, Intel Xeon).", "r²SCAN+rVV10 force constants by finite differences in VASP, 2 runs (2 to 5 atoms): 271 to 1,173 s each on 8 vCPUs (AMD EPYC).", "r²SCAN+rVV10 search for saddles and their ends in VASP, with the learned potential PET-MAD choosing the steps (90 atoms): 86,551 s on 32 vCPUs (AMD EPYC).", "search for open lines to the bond with the learned potential PET-MAD and D3(BJ) (90 atoms): 936 s on 16 vCPUs (AMD EPYC)."]}